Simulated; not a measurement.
{"formula": "SrRh2", "space_group": "Fd-3m", "property": "plasma frequency and Fermi velocity", "method": {"name": "r²SCAN", "program": "The DFT code and BoltzTraP2 26.3.1", "known_error": "In our tests on 28 metals, its plasma frequencies missed the measured ones by 13% in the median and were mostly too high, most of all in the magnets Fe and FeSn, at 1.7 and 2.6 times the measured."}, "notes": ["BoltzTraP2 interpolated the bands from 72 irreducible k-points. The sums over the Fermi surface are at 300 K, without spin–orbit coupling. The plasma frequency is Drude's, unscreened. All electrons are taken to have one mean free path λ, which isn't calculated. Correlations that make electrons heavier are left out.", "These are the figures of the magnetic order that is given, and can change much with that order."], "caution": "The crystal's structure or ground state is in some doubt; see the notes after the results.", "values": {"plasma_frequency_eV": 4.38, "rms_fermi_velocity_1e5_m_per_s": 4.18, "resistivity_times_mean_free_path_1e-16_ohm_m2": 13.3, "spin_polarisation_of_current_percent": 38}, "structure": {"origin_choice": 2, "cell": {"a": 7.694}, "sites": [["Sr", "8a", 0.125, 0.125, 0.125], ["Rh", "16d", 0.5, 0.5, 0.5]], "relaxed_in": "r²SCAN", "starting_structure": "a measured one from the Crystallography Open Database"}, "ground_state": {"method": "r²SCAN", "program": "dft", "energy_above_hull_meV_per_atom": 0, "magnetic_order": "ferromagnetic"}, "notes_on_the_results": {"notes": ["The mean plasma frequency is 3.64 eV for the majority spin and 2.45 eV for the minority spin, which add in squares. In these sums the two spins have 0.25 and 0.55 states per eV and atom, with root-mean-square velocities of 6.17 and 2.83 × 10⁵ m/s. With one relaxation time, the current's spin polarisation is 38%, in favour of the majority spin.", "The remaining notes are on the crystal's structure and ground state.", "DFT often gives a metal weak moments that the real one lacks, so this one's may not be real."]}, "run_times": {"this_property": ["r²SCAN single point with band energies, 2 runs (6 atoms, 9×9×9 k-mesh, spin-polarised): 14 s (bands at 35 k-points) and 15 s (bands at 72 k-points) on 4 vCPUs (AMD EPYC).", "r²SCAN single point with band energies (6 atoms, 9×9×9 k-mesh, bands at 320 k-points, spin-polarised): 10 s on 16 vCPUs (AMD EPYC).", "BoltzTraP2, band interpolation and Boltzmann transport, 2 runs (6 atoms, 16 bands): 15 s (35 irreducible k-points) and 18 s (72 irreducible k-points) on 4 vCPUs (Intel Xeon).", "Together these used 6.8 vCPU-minutes."]}}